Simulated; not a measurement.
{"formula": "ZnBeSe2", "space_group": "Pmn2_1", "property": "Raman spectrum", "method": {"name": "harmonic modes at Γ, from force constants, Born charges and Raman tensors by perturbation theory in r²SCAN, with Placzek's formula for a powder's areas at 532 nm and 300 K, off resonance", "program": "The DFT code, with our own scripts for the modes, their symmetries and their areas", "known_error": "In our tests on 40 insulators, half of 110 measured Raman lines were met within 1.4%, and nine in ten within 7%; the line of largest area was the one that is measured strongest in 8 of 10 crystals (whose spectra we took from memory), and no efficiency was set against a measured one."}, "notes": ["Strongest means of largest area. Widths aren't calculated, and a narrow line may stand taller.", "Only a few kinds of bond are examined in naming a mode's motion, so it may also stretch others.", "Polar modes are given at their transverse frequencies, with only the Raman area that is scattered within about 15 cm⁻¹ of those. Their longitudinal and oblique waves scatter at other frequencies, and are left out of the lines, the total and the shares.", "Stability away from Γ wasn't calculated.", "The remaining notes are on the crystal's structure and ground state.", "The gap in r²SCAN is typically 20 to 30% too narrow, by our tests."], "caution": "Some of these results are doubtful; see the notes after them.", "values": {"lines_allowed_by_symmetry": 21, "strongest_line_cm-1": 174, "strongest_line_percent_of_area": 42, "strongest_line_efficiency_1e-9_per_cm_per_sr": 220, "total_efficiency_1e-9_per_cm_per_sr": 520, "lines": [{"frequency_cm-1": 69, "symmetry": "A2", "area_percent_of_strongest": 1, "kinetic_energy_and_motion": "Zn 54%, Se 46%"}, {"frequency_cm-1": 86, "symmetry": "B1", "area_percent_of_strongest": 21, "kinetic_energy_and_motion": "Se 72%, Zn 23%"}, {"frequency_cm-1": 90, "symmetry": "A1", "area_percent_of_strongest": 7, "kinetic_energy_and_motion": "Zn 55%, Se 44%"}, {"frequency_cm-1": 116, "symmetry": "B2", "area_percent_of_strongest": 10, "kinetic_energy_and_motion": "Se 51%, Zn 47%"}, {"frequency_cm-1": 126, "symmetry": "A2", "area_percent_of_strongest": "<1", "kinetic_energy_and_motion": "Se 89%"}, {"frequency_cm-1": 134, "symmetry": "A1", "area_percent_of_strongest": 10, "kinetic_energy_and_motion": "Se 70%, Zn 25%"}, {"frequency_cm-1": 166, "symmetry": "B2", "area_percent_of_strongest": "<1", "kinetic_energy_and_motion": "Se 68%, Zn 31%"}, {"frequency_cm-1": 174, "symmetry": "A1", "area_percent_of_strongest": 100, "kinetic_energy_and_motion": "Se 91%"}, {"frequency_cm-1": 207, "symmetry": "B2", "area_percent_of_strongest": "<1", "kinetic_energy_and_motion": "Se 94%"}, {"frequency_cm-1": 215, "symmetry": "A1", "area_percent_of_strongest": 7, "kinetic_energy_and_motion": "Se 54%, Zn 46%"}, {"frequency_cm-1": 216, "symmetry": "B1", "area_percent_of_strongest": 1, "kinetic_energy_and_motion": "Se 51%, Zn 49%"}, {"frequency_cm-1": 218, "symmetry": "B2", "area_percent_of_strongest": "<1", "kinetic_energy_and_motion": "Se 58%, Zn 41%"}, {"frequency_cm-1": 220, "symmetry": "A2", "area_percent_of_strongest": "<1", "kinetic_energy_and_motion": "Se 58%, Zn 42%"}, {"frequency_cm-1": 229, "symmetry": "A1", "area_percent_of_strongest": 5, "kinetic_energy_and_motion": "Se 60%, Zn 40%"}, {"frequency_cm-1": 232, "symmetry": "B2", "area_percent_of_strongest": 4, "kinetic_energy_and_motion": "Se 53%, Zn 46%"}, {"frequency_cm-1": 392, "symmetry": "A2", "area_percent_of_strongest": 2, "kinetic_energy_and_motion": "Be 92%; stretches Be–Se"}, {"frequency_cm-1": 429, "symmetry": "B1", "area_percent_of_strongest": 23, "kinetic_energy_and_motion": "Be 91%; stretches Be–Se"}, {"frequency_cm-1": 448, "symmetry": "A1", "area_percent_of_strongest": 13, "kinetic_energy_and_motion": "Be 92%; stretches Be–Se"}, {"frequency_cm-1": 484, "symmetry": "B2", "area_percent_of_strongest": 12, "kinetic_energy_and_motion": "Be 94%; stretches Be–Se"}, {"frequency_cm-1": 494, "symmetry": "A1", "area_percent_of_strongest": 7, "kinetic_energy_and_motion": "Be 94%; stretches Be–Se"}, {"frequency_cm-1": 535, "symmetry": "B2", "area_percent_of_strongest": 10, "kinetic_energy_and_motion": "Be 98%; stretches Be–Se"}], "optical_modes_by_where_symmetry_allows_them": {"Raman": "4A2", "Raman and infrared": "7A1 + 3B1 + 7B2"}, "mean_electronic_permittivity": 5.99}, "structure": {"cell": {"a": 3.816, "b": 7.675, "c": 5.412}, "sites": [["Zn", "2a", 0, 0.1361, 0], ["Be", "2a", 0, 0.6157, 0.0029], ["Se", "2a", 0, 0.3917, 0.2704], ["Se", "2a", 0, 0.8602, 0.2243]], "relaxed_in": "r²SCAN", "starting_structure": "a calculated one from the Alexandria database"}, "ground_state": {"method": "r²SCAN", "program": "dft", "energy_above_hull_meV_per_atom": 20, "magnetic_order": "none"}, "notes_on_the_results": {"notes": ["In the vibration at 174 cm⁻¹, with the largest move of an atom taken as 0.1 Å, the first-order changes of length include +0.03 to +0.04 Å for Be–Se (2.23 to 2.29 Å long, and changing most at 2.25) and −0.05 to −0.03 Å for Zn–Se (2.42 to 2.45 Å long, and changing most at 2.42).", "For the three strongest lines, the sites with at least 15% of the kinetic energy are: Se2 (69%) and Se1 (22%) in the A1 line at 174 cm⁻¹; Be (91%) in the B1 line at 429 cm⁻¹; Se1 (57%), Zn (23%) and Se2 (15%) in the B1 line at 86 cm⁻¹. An element's sites are numbered in the structure's order.", "With a least direct gap of only 2.91 eV in r²SCAN, the Raman strengths are rough, and in our test a gap of 1.2 eV gave ZnO the wrong strongest line. They grow fast as a gap narrows, so any error in the gap shows in them, and a laser of 2.33 eV that is near the real gap, or above it, gives other strengths, by resonance."]}, "run_times": {"this_property": ["r²SCAN DFPT Γ-point phonons, permittivity and Born charges with their ground state (8 atoms, 96 k-points, further k-points of its own for the field's response): 28 s on 16 vCPUs (AMD EPYC).", "r²SCAN DFPT Raman tensors and χ⁽²⁾ with their ground state (8 atoms, 90 k-points, 648-point k-mesh for the density and further k-points of its own for the field's response): 3.0 min on 16 vCPUs (AMD EPYC).", "Together these used 56 vCPU-minutes."]}}